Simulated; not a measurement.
{"series": "As in place of the C on the dangling bonds in a stack of SiO₂ on the polar faces of 4H-SiC", "what_changes": "the site", "about": "These values are gathered from the members' own records, and the series may have further members that aren't given here. A pair of members is compared in the methods that have both. The methods disagree on it if two put it in opposite orders, each by more than any stated margin, and it's otherwise too close to tell if one is within that margin. Signs are counted likewise. A percentage is null where the mean size is within the margin. Agreement between methods doesn't show that they're right.", "quantities": [{"quantity": "the energy that passivation takes up, in eV, with atoms exchanged with their elements and the Fermi level at mid-gap in 4H-SiC", "methods_and_checks": ["Plane-wave PAW DFT, with waves that fade out about a cutoff of 510 eV and end at 561, the one k-point (¼, ¼, ¼) and 0.01 eV of Gaussian smearing. The meta-GGA r²SCAN and the screened hybrid HSE06 each relaxed all the atoms, at a fixed lattice. The learned potential PET-MAD proposed the forms. Each defect is in its lowest held charge, and a group such as OH is whole unless a note says otherwise. A layer's band edges are calculated apart, in the same functional on a k-mesh, and lined up by the potential at its inner atoms. They are the bulk material's, and lack a thin layer's confinement, though a monolayer's are those of the lone sheet. A crystal's have r²SCAN's shift from spin–orbit coupling, which nothing else has, and a glass's lie in the tails of its bands. Against 10 measured activation energies of H₂'s reaction with dangling bonds and of the H's loss, with zero-point terms, HSE06 was 0.35 eV off on average (16% of their size). That missed our marks, but beat predicting no change between like cases. The others' mean misses were: HISS 0.36 eV (17%), r²SCAN 0.39 eV (18%). At the Si and Ge of a channel, its barriers counted from H₂ in the gas were on average 0.33 eV too low (21%), and its energies to free an H atom 0.48 eV too high (18%). Some of the measured barriers count from H₂ dissolved in the oxide, which could move that first error by 0.1 eV (6%) either way. Those are all in Si, SiGe, SiC or SiO₂, and no other material's, passivant's or step's energy was checked. r²SCAN's anharmonic X–H stretches were on average 2.6% from 12 measured ones, some of them on free surfaces. That failed our check, as it did no better between like cases than predicting no change. Against 10 measured levels of dangling bonds at Si and SiC under SiO₂, HSE06 was 0.58 eV off on average (28% of the gap). That failed our check, as it did no better between like cases than predicting no change. On Si its +1/0 levels were on average 0.31 eV too low (28%), and its 0/−1 levels 0.13 eV too high (12%). On SiC those of a C adatom over a second-layer C, which may not be the measured centre, were 2.01 eV too high (62%). On the hollow site, which was tried afterwards, its +1/0 level was 0.43 eV too low (13%), and its 0/−1 level 0.92 eV too high (28%). Against 46 measured levels of main-group defects in bulk crystals, placed in the middle of such stacks' channels, HSE06 gave a value for 43, and was 0.13 eV off on average (7% of the gap). That missed our marks, but beat predicting no change between like cases. Against 24 measured levels of transition metals placed likewise, HSE06 was 0.18 eV off on average (13% of the gap). That passed our check. Against 9 measured levels in insulators, which are less surely assigned, HSE06 gave a value for 7, and was 0.54 eV off on average (8% of the insulator's calculated gap), mostly too low. That missed our marks, but beat predicting no change between like cases. Against 36 measured valence offsets at insulators, HSE06 was 0.73 eV off on average (36% of their size), mostly too low. That missed our marks, but beat predicting no change between like cases. HSE06's isotropic hyperfine couplings were a median of 22% from 9 measured ones. That missed our marks, but beat predicting no change between like cases. For SiO₂ on the polar faces of 4H-SiC, the HSE06 barrier for holes from 4H-SiC into amorphous SiO₂, at its (0001) face, is 0.64 eV (23%) under the median of 4 laboratories' measurements, which span 1.1 eV. For SiO₂ on the polar faces of 4H-SiC, the HSE06 barrier for electrons from the valence edge of 4H-SiC into amorphous SiO₂, at its (0001) face, is 0.72 eV (12%) under one laboratory's measurement."], "members": [{"member": "a dangling bond on C, backed by three Si, at H185, 1.0 Å into the 4H-SiC from interface 2, the C face, (000-1), of 4H-SiC under SiO₂", "HSE06": -0.39, "HISS": -0.4, "r²SCAN": -0.24}, {"member": "a dangling bond on C, backed by three Si, at H187, 0.9 Å into the 4H-SiC from interface 2, the C face, (000-1), of 4H-SiC under SiO₂", "HSE06": -0.49, "HISS": -0.49, "r²SCAN": -0.34}], "agreement": {"margin": 0.05, "all methods": {"on_each_member's_sign": {"agree": 2, "disagree": 0}, "on_each_pair's_order": {"agree": 1, "disagree": 0}}, "HISS against HSE06": {"on_each_member's_sign": {"agree": 2, "disagree": 0}, "on_each_pair's_order": {"agree": 1, "disagree": 0}, "mean_difference": -0.005, "mean_absolute_difference_as_percent_of_the_mean_size": 1.1, "mean_absolute_difference_in_changes_between_members_as_percent_of_their_mean_size": 10.0}, "r²SCAN against HSE06": {"on_each_member's_sign": {"agree": 2, "disagree": 0}, "on_each_pair's_order": {"agree": 1, "disagree": 0}, "mean_difference": 0.15, "mean_absolute_difference_as_percent_of_the_mean_size": 34.1, "mean_absolute_difference_in_changes_between_members_as_percent_of_their_mean_size": 0.0}}}, {"quantity": "the level +1/0 with the passivant, in eV over the valence edge of 4H-SiC", "methods_and_checks": ["Plane-wave PAW DFT, with waves that fade out about a cutoff of 510 eV and end at 561, the one k-point (¼, ¼, ¼) and 0.01 eV of Gaussian smearing. The meta-GGA r²SCAN and the screened hybrid HSE06 each relaxed all the atoms, at a fixed lattice. The learned potential PET-MAD proposed the forms. Each defect is in its lowest held charge, and a group such as OH is whole unless a note says otherwise. A layer's band edges are calculated apart, in the same functional on a k-mesh, and lined up by the potential at its inner atoms. They are the bulk material's, and lack a thin layer's confinement, though a monolayer's are those of the lone sheet. A crystal's have r²SCAN's shift from spin–orbit coupling, which nothing else has, and a glass's lie in the tails of its bands. Against 10 measured activation energies of H₂'s reaction with dangling bonds and of the H's loss, with zero-point terms, HSE06 was 0.35 eV off on average (16% of their size). That missed our marks, but beat predicting no change between like cases. The others' mean misses were: HISS 0.36 eV (17%), r²SCAN 0.39 eV (18%). At the Si and Ge of a channel, its barriers counted from H₂ in the gas were on average 0.33 eV too low (21%), and its energies to free an H atom 0.48 eV too high (18%). Some of the measured barriers count from H₂ dissolved in the oxide, which could move that first error by 0.1 eV (6%) either way. Those are all in Si, SiGe, SiC or SiO₂, and no other material's, passivant's or step's energy was checked. r²SCAN's anharmonic X–H stretches were on average 2.6% from 12 measured ones, some of them on free surfaces. That failed our check, as it did no better between like cases than predicting no change. Against 10 measured levels of dangling bonds at Si and SiC under SiO₂, HSE06 was 0.58 eV off on average (28% of the gap). That failed our check, as it did no better between like cases than predicting no change. On Si its +1/0 levels were on average 0.31 eV too low (28%), and its 0/−1 levels 0.13 eV too high (12%). On SiC those of a C adatom over a second-layer C, which may not be the measured centre, were 2.01 eV too high (62%). On the hollow site, which was tried afterwards, its +1/0 level was 0.43 eV too low (13%), and its 0/−1 level 0.92 eV too high (28%). Against 46 measured levels of main-group defects in bulk crystals, placed in the middle of such stacks' channels, HSE06 gave a value for 43, and was 0.13 eV off on average (7% of the gap). That missed our marks, but beat predicting no change between like cases. Against 24 measured levels of transition metals placed likewise, HSE06 was 0.18 eV off on average (13% of the gap). That passed our check. Against 9 measured levels in insulators, which are less surely assigned, HSE06 gave a value for 7, and was 0.54 eV off on average (8% of the insulator's calculated gap), mostly too low. That missed our marks, but beat predicting no change between like cases. Against 36 measured valence offsets at insulators, HSE06 was 0.73 eV off on average (36% of their size), mostly too low. That missed our marks, but beat predicting no change between like cases. HSE06's isotropic hyperfine couplings were a median of 22% from 9 measured ones. That missed our marks, but beat predicting no change between like cases. For SiO₂ on the polar faces of 4H-SiC, the HSE06 barrier for holes from 4H-SiC into amorphous SiO₂, at its (0001) face, is 0.64 eV (23%) under the median of 4 laboratories' measurements, which span 1.1 eV. For SiO₂ on the polar faces of 4H-SiC, the HSE06 barrier for electrons from the valence edge of 4H-SiC into amorphous SiO₂, at its (0001) face, is 0.72 eV (12%) under one laboratory's measurement."], "members": [{"member": "a dangling bond on C, backed by three Si, at H185, 1.0 Å into the 4H-SiC from interface 2, the C face, (000-1), of 4H-SiC under SiO₂", "HSE06": 0.05, "HISS": 0.08, "TASK": -0.07, "r²SCAN": 0.0}, {"member": "a dangling bond on C, backed by three Si, at H187, 0.9 Å into the 4H-SiC from interface 2, the C face, (000-1), of 4H-SiC under SiO₂", "HSE06": 0.06, "HISS": 0.11, "TASK": -0.07}], "agreement": {"margin": 0.05, "HISS against HSE06": {"on_each_member's_sign": {"agree": 1, "disagree": 0, "too_close_to_tell": 1}, "on_each_pair's_order": {"agree": 0, "disagree": 0, "too_close_to_tell": 1}, "mean_difference": 0.04, "mean_absolute_difference_as_percent_of_the_mean_size": 72.7, "mean_absolute_difference_in_changes_between_members_as_percent_of_their_mean_size": null}, "TASK against HSE06": {"on_each_member's_sign": {"agree": 0, "disagree": 1, "too_close_to_tell": 1}, "on_each_pair's_order": {"agree": 0, "disagree": 0, "too_close_to_tell": 1}, "mean_difference": -0.125, "mean_absolute_difference_as_percent_of_the_mean_size": 227.3, "mean_absolute_difference_in_changes_between_members_as_percent_of_their_mean_size": null}}}]}